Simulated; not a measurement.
{"formula": "PbF2", "space_group": "Fm-3m", "property": "the optical frequencies, with the atoms that move in each", "method": {"name": "lattice dynamics at Γ, starting from the crystal as relaxed in HSEsol", "program": "our DFT code", "run_in": "HSEsol", "as_run": ["Our DFT code calculated the vibrations at Γ by perturbation theory in HSEsol, for the relaxed crystal."], "in_general": "The harmonic frequencies at the zone centre of the primitive cell are calculated in the ground state's own method and magnetic order, for a metal or an insulator. They leave out the longitudinal shift, anharmonicity and the rest of the zone, so they can't show that a crystal is stable. Against 15 or more crystals' measurements, r²SCAN's and HSE06's highest frequency was typically 2 or 3% off, more if soft. Our DFT code gives the force constants, or VASP the forces on displaced atoms, from which our own scripts take them. The scripts impose the crystal's symmetry and the acoustic sum rule, and find the modes."}, "notes": ["Our DFT code calculated the vibrations at Γ by perturbation theory in HSEsol, for the relaxed crystal."], "values": {"lowest_optical_vibration_at_Γ_in_cm⁻¹": 102, "highest_vibration_at_Γ_without_the_longitudinal_shift_in_cm⁻¹": 251}, "structure": {"cell": {"a": 5.877}, "sites": [["Pb", "4a", 0, 0, 0], ["F", "8c", 0.25, 0.25, 0.25]], "relaxed_in": "HSEsol", "starting_structure": "a measured one from the Crystallography Open Database"}, "notes_on_the_results": {"notes": ["Optical vibrations at Γ in cm⁻¹, each with the element that has the largest share of its kinetic energy: 102 (×3, 85% F), 251 (×3, 100% F). In a polar crystal these are the transverse frequencies.", "Each element's frequency in cm⁻¹, if one of its atoms moved in every primitive cell, all in step, with the other atoms held, as a root mean square over sites and directions: Pb 40 and F 190. The root mean square of all the frequencies at Γ, with the three acoustic ones as zero, is 156 cm⁻¹."]}, "run_times": {"this_calculation": ["Our DFT code, HSEsol DFPT Γ-point phonons with their ground state (3 atoms, 6×6×6 k-mesh): 23 s on 16 vCPUs (Intel Xeon)."]}}